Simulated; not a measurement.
{"formula": "Li2ZrO3", "space_group": "C2/c", "property": "relaxed structure and ground state", "method": {"name": "r²SCAN0", "program": "dft", "in_general": "The crystal is relaxed with density functional theory in a plane-wave PAW code, using r²SCAN0, a hybrid of r²SCAN with a quarter of exact exchange, with spin. DFT starts from a learned potential's guess (PET-MAD or PET-OMat) where that lies near the starting structure, and from the starting structure too where the guess goes far. A few collinear magnetic orders are tried wherever a moment survives, and the relaxation keeps the starting symmetry unless such an order lowers it. All this is at 0 K, for perfectly ordered crystals, without zero-point energy, spin–orbit coupling, a Hubbard U or long-range dispersion forces. Here r²SCAN relaxes each crystal first and searches its magnetic orders. r²SCAN0 then relaxes it again on a coarser k-mesh, and its energy is corrected to the usual mesh by the change that r²SCAN shows between the two. In HSE06, where we tested it, that leaves an error of about 2 meV per atom in an insulator, and up to 20 in a metal. Where both functionals give a crystal no moments and a gap of over 0.15 eV, and r²SCAN shows that the coarser mesh displaces its structure, that is corrected in the same way."}, "values": {"volume_Å3_per_atom": 9.97, "density_g_per_cm3": 4.25, "formation_energy_eV_per_atom": -3.008, "band_gap_eV": 6.74, "least_direct_gap_eV": 6.76, "magnetic_order": "none"}, "structure": {"cell": {"a": 5.355, "b": 8.976, "c": 5.38, "beta": 112.29}, "sites": [["Li", "4e", 0, 0.2406, 0.25], ["Li", "4e", 0, 0.9253, 0.25], ["Zr", "4e", 0, 0.5914, 0.25], ["O", "4c", 0.25, 0.25, 0], ["O", "8f", 0.2302, 0.4246, 0.514]], "relaxed_in": "r²SCAN0", "starting_structure": "a calculated one from the Materials Project", "before_relaxation": {"space_group": "C2/c", "cell": {"a": 5.349, "b": 9.029, "c": 5.385, "beta": 111.78}, "sites": [["Li", "4e", 0, 0.2403, 0.25], ["Li", "4e", 0, 0.9242, 0.25], ["Zr", "4e", 0, 0.5913, 0.25], ["O", "4c", 0.25, 0.25, 0], ["O", "8f", 0.2321, 0.4241, 0.5117]]}}, "notes_on_the_results": {"notes": ["Relaxed Li₂ZrO₃: space group C2/c, 12 atoms in the primitive cell, 9.97 Å³ per atom, 4.25 g/cm³", "Neighbours: Li1 has 6 O (2 at 2.12, 2 at 2.22 and 2 at 2.23 Å) [LiO₆ octahedron, angles 84 to 95°]. Li2 has 6 O (2 at 2.03, 2 at 2.17 and 2 at 2.38 Å) [LiO₆ octahedron, uneven bonds, angles 86 to 97°]. Zr has 6 O (2 at 2.06, 2 at 2.08 and 2 at 2.11 Å) [ZrO₆ octahedron, angles 83 to 93°]. O1 has 2 Zr at 2.06 Å and 4 Li (2 at 2.17 and 2 at 2.23 Å). O2 has 4 Li at 2.03 to 2.38 Å and 2 Zr at 2.08 and 2.11 Å. The shortest Li–Li distance is 2.83 Å, Li–Zr 2.99 Å and Zr–Zr 3.15 Å.", "Formation energy: −3.008 eV per atom, from bcc Li (space group Im-3m), ω-Zr (space group P6/mmm; r²SCAN0 puts this form 18 meV per atom lower than hcp Zr) and O₂ molecules.", "Magnetism: no moments.", "r²SCAN had relaxed the crystal to 10.11 Å³ per atom.", "Band gap (r²SCAN0): 6.74 eV, indirect, from Γ to the zone-boundary point k = (0, 1, 0). The least direct gap is 6.76 eV, at the zone-boundary point k = (0, 1, 0). On this structure r²SCAN's gap is 4.54 eV, and its least direct gap is 4.57 eV. Here k is in the reciprocal axes of the conventional cell."]}, "run_times": {"this_calculation": ["r²SCAN single point, 4 runs (12 atoms): from 3 s (3×3×3 k-mesh) to 14 s (288 k-points) on 4 vCPUs (AMD EPYC), summing to 34 s.", "r²SCAN relaxation (12 atoms, 84 k-points, 6 steps): 11 s on 4 vCPUs (AMD EPYC).", "r²SCAN0 relaxation (12 atoms, 3×3×3 k-mesh, 6 steps): 18 s on 16 vCPUs (Intel Xeon).", "r²SCAN single point with band energies (12 atoms, 84 k-points, bands at 151 k-points): 7 s on 16 vCPUs (Intel Xeon).", "r²SCAN single point with band energies (12 atoms, 84 k-points, bands at 10 k-points): 4 s on 4 vCPUs (AMD EPYC).", "r²SCAN0 single point with band energies (12 atoms, 60 k-points, bands at 3 k-points): 20 s on 16 vCPUs (Intel Xeon).", "Together these used 15 vCPU-minutes."]}}